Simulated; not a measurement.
{"formula": "NaCeMnS3", "space_group": "Pnma", "property": "altermagnetism and spin splitting", "method": {"name": "r²SCAN", "program": "dft", "known_error": "Its classing of a given order agreed with a second analysis for all 137 antiferromagnets in our tests, so it is as sure as the calculated order and structure."}, "notes": ["The remaining notes are on the crystal's structure and ground state.", "r²SCAN leaves the 4f electron of trivalent Ce at the Fermi level, which can make an insulator a metal. A partly filled 4f shell has several states in r²SCAN, and a calculation can end in one that is up to 0.1 eV per atom above the lowest.", "r²SCAN can choose the wrong magnetic order, or give one to a crystal that really has none."], "caution": "The crystal's structure or ground state is in some doubt; see the notes after the results.", "values": {"is_altermagnet": false, "largest_spin_moment_within_a_sphere_μB": 3.97, "best_other_order_less_best_altermagnet_meV_per_magnetic_atom": -35}, "structure": {"cell": {"a": 11.492, "b": 4.135, "c": 11.542}, "sites": [["Na", "4c", 0.1462, 0.25, 0.0115], ["Ce", "4c", 0.0182, 0.25, 0.6774], ["Mn", "4c", 0.2429, 0.25, 0.2882], ["S", "4c", 0.1073, 0.25, 0.4395], ["S", "4c", 0.2861, 0.25, 0.6884], ["S", "4c", 0.4385, 0.25, 0.3477]], "relaxed_in": "r²SCAN", "starting_structure": "a calculated one from the Open Quantum Materials Database"}, "ground_state": {"method": "r²SCAN", "program": "dft", "energy_above_hull_meV_per_atom": 34, "magnetic_order": "antiferromagnetic"}, "notes_on_the_results": {"notes": ["In the calculated order, Mn spins are opposed in all of the Mn–Mn pairs at 4.14 Å and in all at 5.81 Å. In the calculated order, Ce spins are opposed in all of the Ce–Ce pairs at 4.14 Å and in half at 4.61 Å. The real crystal's pattern can be another.", "It isn't an altermagnet, since a translation takes one spin's atoms to the other's, which makes the two spins' bands the same at every k-point. Of the orders that were searched, the best altermagnet lies 35 meV per Ce or Mn atom higher. That compares the best order of each sort on the structure and k-points of the search's rougher runs, and so leaves out what each gains by relaxing.", "The remaining notes are on the crystal's structure and ground state.", "Beside the open 4f shell of trivalent Ce, the gap in r²SCAN usually opens at the 4f levels, and one of this size was typically a third of HSE06's in our tests."]}}